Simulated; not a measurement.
{"formula": "MnInF3", "space_group": "Pm-3m", "property": "lattice thermal conductivity", "of": {"temperature_K": 300}, "method": {"name": "harmonic phonons by finite displacements in r²SCAN+U", "program": "Our DFT code for the forces and phonopy 4.13 for the interpolation, with our own scripts for the force constants and sums", "known_error": "In our tests of r²SCAN, 11 of 136 crystals with a measured structure had an imaginary mode, and in 7 crystals whose lowest mode was at 20i to 73i cm⁻¹, VASP's lay within 9 cm⁻¹ of it."}, "notes": ["The remaining notes are on the crystal's structure and ground state.", "In our tests on five chlorides and bromides, the gap in r²SCAN with a U was up to 1.5 eV too narrow. We have tested no fluoride, whose gap may be several eV too narrow.", "r²SCAN+U can choose the wrong magnetic order, or give one to a crystal that really has none."], "caution": "Some of these results are doubtful; see the notes after them.", "values": {"conductivity_W_per_m_K": null}, "structure": {"cell": {"a": 4.24}, "sites": [["Mn", "1a", 0, 0, 0], ["In", "1b", 0.5, 0.5, 0.5], ["F", "3d", 0.5, 0, 0]], "relaxed_in": "r²SCAN+U (U = 1.7 eV on Mn)", "starting_structure": "a calculated one from the Materials Project"}, "ground_state": {"method": "r²SCAN+U", "program": "our DFT code", "energy_above_hull_meV_per_atom": 60, "magnetic_order": "antiferromagnetic"}, "notes_on_the_results": {"notes": ["No conductivity was calculated, since the Boltzmann equation needs every phonon to be real.", "There are imaginary modes at 6 of the 6 wavevectors that were calculated. The lowest calculated mode is 61i cm⁻¹ at Γ. It has 59% of its kinetic energy on F and 38% on In. F moves furthest. So the crystal would distort at 0 K, unless zero-point motion prevents it. Heat can make such a structure stable, which harmonic phonons can't show.", "The remaining notes are on the crystal's structure and ground state.", "Another structure of this formula, one from the Materials Project in space group R3m, lies 7 meV per atom below the crystal."]}, "run_times": {"this_property": ["Our DFT code, r²SCAN+U single point (10 atoms, 128 k-points, spin-polarised): 13 s on 4 vCPUs (Intel Xeon).", "Our DFT code, r²SCAN+U single point, 15 runs (spin-polarised): from 5 s (10 atoms, 128 k-points) to 47 s (40 atoms, 32 k-points) on 16 vCPUs, summing to 4.6 min.", "Our DFT code, PBEsol+U single point (10 atoms, 4×4×4 k-mesh, spin-polarised): 7 s on 4 vCPUs (Intel Xeon).", "Our DFT code, PBEsol+U relaxation, 2 runs (10 atoms, spin-polarised): 6 s (4×4×4 k-mesh, 5 steps) and 8 s (7×7×7 k-mesh, 2 steps) on 4 vCPUs (Intel Xeon).", "Our DFT code, PBEsol+U single point with band energies, 3 runs (10 atoms, 7×7×7 k-mesh, spin-polarised): from 7 s (bands at 12 k-points) to 12 s (bands at 33 k-points) on 4 vCPUs (Intel Xeon), summing to 28 s.", "Our DFT code, PBEsol+U DFPT permittivity and Born charges with their ground state (10 atoms, 5×5×5 k-mesh, further k-points of its own for the field's response, spin-polarised): 12 s on 16 vCPUs (AMD EPYC).", "phonopy, phonon spectrum and thermal properties from given force constants (5 atoms): 2 s on 4 vCPUs (AMD EPYC).", "phonopy, phonon density of states from given force constants (5 atoms): 2 s on 4 vCPUs (AMD EPYC).", "Together these used 81 vCPU-minutes."]}}